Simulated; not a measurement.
{"formula": "HgUI6", "space_group": "P-1", "property": "band gap", "method": {"name": "HSE06, without phonons or spin–orbit coupling", "program": "dft", "known_error": "We have no test on such magnets, and in our tests on four magnetic dioxides of actinides HSE06 missed the measured gap by 0.3 eV on average."}, "notes": ["The least direct gap is taken within one spin.", "HSE06's band edges were sought on its k-mesh, at points where the ground state's bands lie at or near their edges, and where its own levels pointed to a narrower gap. So a place that symmetry doesn't fix is usually taken from those bands, and is only rough.", "Spin–orbit coupling, which is left out, splits a partly filled f shell, and may change this gap markedly.", "Coordinates of k are in the reciprocal axes of the conventional cell.", "The remaining notes are on the crystal's structure and ground state.", "A partly filled 5f shell has several states in r²SCAN, and a calculation can end in one that is up to 0.1 eV per atom above the lowest, with another gap and another ranking of the magnetic orders. An order of the 5f electrons can distort a crystal far more here than it really does: in our tests it strained a cubic one by 3.5%.", "The ground state's moments on uranium are the spins alone, without the orbital moments that spin–orbit coupling brings. The real moments on uranium, and their order, may be quite different, or they may vanish.", "r²SCAN puts the filled 5f levels of uranium too high and the empty ones too low, so the real gap may be much wider than r²SCAN's, as it was by 1.5 to 2 eV in our tests of three dioxides.", "r²SCAN+rVV10 can choose the wrong magnetic order, or give one to a crystal that really has none."], "caution": "The crystal's structure or ground state is in some doubt; see the notes after the results.", "values": {"band_gap_eV": 2.17, "gap_type": "indirect", "valence_top_at": "near k = (0.67, 0.33, 0.33)", "conduction_bottom_at": "near k = (0.33, 0.33, 0.33)", "least_direct_gap_eV": 2.27, "least_direct_gap_at": "Γ", "band_gap_with_spin_orbit_eV": null}, "structure": {"cell": {"a": 7.278, "b": 7.496, "c": 7.674, "alpha": 67.34, "beta": 73.37, "gamma": 61.31}, "sites": [["Hg", "1a", 0, 0, 0], ["U", "1g", 0, 0.5, 0.5], ["I", "2i", 0.0275, 0.257, 0.2627], ["I", "2i", 0.32, 0.0794, 0.7552], ["I", "2i", 0.3677, 0.5752, 0.2545]], "relaxed_in": "r²SCAN+rVV10", "starting_structure": "a calculated one from the Alexandria database"}, "ground_state": {"method": "r²SCAN+rVV10", "program": "dft", "energy_above_hull_meV_per_atom": 28, "band_gap_eV": 1.01, "band_gap_with_spin_orbit_eV": 0.86, "magnetic_order": "ferromagnetic", "kind_of_order_is_decided_in_this_method": false}, "notes_on_the_results": {"notes": ["Both edges belong to the majority spin.", "HSE06 with spin–orbit coupling isn't set up here for magnets. The change that the coupling makes in r²SCAN+rVV10 would leave a gap of 2.03 eV, but what it does to this partly filled shell there needn't hold in HSE06.", "The remaining notes are on the crystal's structure and ground state.", "The crystal's relaxation began in space group C2/m with 8 atoms in the primitive cell, and didn't keep that symmetry.", "The magnetic order is undecided, since an order that lay near or below parallel spins in rougher runs has no final run on this structure."]}, "run_times": {"this_property": ["HSE06 single point with band energies, 2 runs (8 atoms, 3×3×3 k-mesh, bands at 8 k-points, spin-polarised): 27 to 56 min each on 16 vCPUs (Intel Xeon).", "PBEsol+U single point, with its SCF unconverged (8 atoms, 8 k-points, spin-polarised): 74 s on 4 vCPUs (Intel Xeon).", "PBEsol+U single point, 2 runs (8 atoms, 8 k-points, spin-polarised): 20 s to 4.0 min each on 4 vCPUs (Intel Xeon).", "PBEsol+U search for the lowest filling of the orbitals (8 atoms, 8 k-points, spin-polarised, light settings): 5.2 min on 4 vCPUs (Intel Xeon).", "Together these used 23 vCPU-hours."]}}